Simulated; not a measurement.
{"formula": "TiW3", "space_group": "Immm", "property": "surface energy and work function", "of": {"face": "(1 1 2)", "termination": "TiW3, with TiW3 at 2.24 Å beneath it as cut"}, "method": {"name": "r²SCAN on a slab", "program": "dft", "known_error": "In our r²SCAN tests, work functions were 0.2 eV too low on average and up to 0.7 (37 faces of 16 crystals), and five elements' mean surface energies within 21% of measurement; compounds' are untested."}, "notes": ["The surface stress is rough: in our test on one face of a metal, it went from 0.8 to 1.9 N/m with the mesh and the thickness.", "The cut breaks 31.8 W–W (2.71 to 3.21 Å), 21.2 Ti–W (2.73 to 3.13 Å) and 3.5 Ti–Ti (3.16 Å) bonds per nm², for the two new faces together.", "The slab is bare and stoichiometric. A learned potential (PET-OMat) chose its cut and starting positions, from which r²SCAN relaxed it. A reconstruction may have been missed, and no other thickness was tried.", "The values leave out spin–orbit coupling."], "structure": {"cell": {"a": 3.159, "b": 4.448, "c": 9.016}, "sites": [["Ti", "2a", 0, 0, 0], ["W", "2c", 0.5, 0.5, 0], ["W", "4j", 0.5, 0, 0.2562]], "relaxed_in": "r²SCAN", "starting_structure": "a calculated one, made by putting other elements into a structure from the Materials Project or the Crystallography Open Database and relaxing it with the learned potential PET-OMat", "slab": {"atoms": 28, "thickness_A": 15.7, "surface_cell": {"a": 5.27, "b": 5.46, "gamma": 80.2}}}, "values": {"surface_energy_J_per_m2": 3.08, "work_function_eV": 4.8, "tensile_surface_stress_averaged_over_directions_N_per_m": 3.9, "outer_atoms_move_out_from_slab_middle_A": {"W": -0.08, "Ti": 0.01}}, "ground_state": {"method": "r²SCAN", "program": "dft", "energy_above_hull_meV_per_atom": 23, "magnetic_order": "none"}, "run_times": {"this_property": ["The learned potential PET-OMat, first guess at the structure, which DFT may not use (4 atoms): 6 s on 4 vCPUs (Intel Xeon).", "The learned potential PET-OMat, screening and relaxations of candidate slabs, 3 runs (at most 112 atoms): from 22 s (1 face) to 84 s (13 faces) on 16 vCPUs, summing to 2.2 min.", "r²SCAN relaxation in a fixed cell (28 atoms, 49 k-points, cell with vacuum, 5 steps): 4 s on one H100 GPU.", "r²SCAN relaxation in a fixed cell, 2 runs (cell with vacuum, 5 steps): 29 s (12 atoms, 108 k-points) and 99 s (16 atoms, 84 k-points) on 4 vCPUs.", "r²SCAN single point, 6 runs: from 52 s (12 atoms, 234 k-points, cell with vacuum) to 3.4 min (16 atoms, 198 k-points, cell with vacuum) on 4 vCPUs, summing to 9.2 min.", "Together these used 81 vCPU-minutes and 4 s of an H100.", "These runs were for 3 cuts of its faces together."]}}